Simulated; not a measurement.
{"formula": "LaBi3Se6", "space_group": "P2_1/m", "property": "refractive index and optical absorption", "method": {"name": "r²SCAN with spin–orbit coupling, by independent particles, with the shift that would give HSE06's gap without the coupling, and without excitons, local fields or phonons", "program": "dft", "known_error": "In our tests it missed 15 measured gaps of compounds of Tl, Pb or Bi by 0.4 eV on average, mostly too low, and eight refractive indices were 4% too high."}, "notes": ["Each transition is smeared by 0.1 eV, which limits how well an onset is placed.", "r²SCAN misplaces the f levels of La, so the transitions from or to them are unreliable.", "The remaining notes are on the crystal's structure and ground state.", "Without spin–orbit coupling, the gap in r²SCAN+rVV10 of a compound of Pb, Bi or Po can be far wider than the real one, as it is in PbTe and Bi₂Te₃.", "With spin–orbit coupling a gap in r²SCAN+rVV10 is usually too narrow, so it needn't be nearer the real one than the gap without."], "caution": "The crystal's structure or ground state is in some doubt; see the notes after the results.", "structure": {"cell": {"a": 12.213, "b": 4.164, "c": 12.117, "beta": 108.36}, "sites": [["La", "2e", 0.1918, 0.25, 0.0419], ["Bi", "2e", 0.3385, 0.25, 0.4434], ["Bi", "2e", 0.5978, 0.25, 0.1505], ["Bi", "2e", 0.9711, 0.25, 0.6905], ["Se", "2e", 0.1193, 0.25, 0.4758], ["Se", "2e", 0.2439, 0.25, 0.8015], ["Se", "2e", 0.5723, 0.25, 0.3958], ["Se", "2e", 0.6065, 0.25, 0.9229], ["Se", "2e", 0.7701, 0.25, 0.7508], ["Se", "2e", 0.9669, 0.25, 0.1111]], "relaxed_in": "r²SCAN+rVV10", "starting_structure": "a calculated one from the Alexandria database"}, "values": {"refractive_index_at_long_wavelengths": 3.65, "electronic_permittivity": 13.3, "refractive_index_at_589_nm": 4.35, "refractive_index_at_589_nm_by_polarisation": {"along b": 4.15, "at 52° from a": 4.29, "at 33° from c": 4.6}, "birefringence_at_long_wavelengths": 0.142, "birefringence_at_589_nm": 0.446, "abbe_number": null, "onset_of_direct_absorption_at_1_per_μm_eV": 1.07, "onset_above_band_gap_eV": 0.23, "onset_of_direct_absorption_at_10_per_μm_eV": 1.63, "direct_absorption_at_589_nm_per_μm": 25, "efficiency_of_an_ideal_solar_cell_0.5_μm_thick_by_direct_absorption_percent": 22.8}, "ground_state": {"method": "r²SCAN+rVV10", "program": "dft", "energy_above_hull_meV_per_atom": 3, "magnetic_order": "none"}, "notes_on_the_results": {"notes": ["Every transition is moved up by 0.26 eV, which without the coupling would make the least direct gap 1.62 eV, as in HSE06. The coupling narrows r²SCAN's least direct gap by 0.58 eV, to 0.77 eV, which the shift makes 1.03 eV. It narrows r²SCAN's band gap by 0.73 eV, and the same change turns the 1.57 eV in HSE06 into 0.84 eV.", "Some polarisation reaches 1 per μm at 1.04 eV, and at 1.17 eV all of them do, a spread of 0.13 eV. The first polarisation lies along b and the last at 9° from c, 90° apart.", "Up to 8 eV, the mean ε₂, smoothed by 0.1 eV, has a peak of 15 at 3.2 eV.", "Light of 589 nm lies above the direct gap, so the index there is the real part of a complex one, which we haven't tested and which can change fast with the wavelength. The mean index doesn't rise from 656 nm to 486, where it is 4.26 and 4.01, so it has no Abbe number.", "Sunlight (AM1.5G) offers 52.4 mA/cm² above the band gap of 0.84 eV, of which a film 500 nm thick on a mirror, with no reflection at its front, absorbs 44.6 by direct transitions. With only the radiative loss of a perfect absorber with that gap, a film's efficiency would be 22.8%.", "Without the coupling, by the same functional and shift, absorption would reach 1 per μm at 1.80 eV, which is 0.23 eV above its band gap of 1.57 eV; the spread between polarisations would be 0.14 eV; at 589 nm the absorption would be 4.5 per μm and the index 4.30; a film's efficiency would be 24.2%.", "The remaining notes are on the crystal's structure and ground state.", "The ground state's band edges weren't searched for again with spin–orbit coupling, so its gap with that may be too wide."]}, "run_times": {"this_property": ["r²SCAN single point (20 atoms, 18 k-points): 16 s on 4 vCPUs (AMD EPYC).", "r²SCAN single point (20 atoms, 81 k-points): 19 s on 16 vCPUs (Intel Xeon).", "r²SCAN single point with band energies, 2 runs (20 atoms, 18 k-points): 16 s (bands at 34 k-points) and 33 s (bands at 67 k-points) on 16 vCPUs (AMD EPYC).", "r²SCAN single point with band energies (20 atoms, 18 k-points, bands at 11 k-points): 26 s on 4 vCPUs (AMD EPYC).", "HSE06 single point with band energies (20 atoms, 36 k-points, bands at 6 k-points): 54 s on 32 vCPUs (AMD EPYC).", "r²SCAN+SOC single point with band energies (20 atoms, 18 k-points, with a search for the band edges over many further k-points): 44 s on 16 vCPUs (AMD EPYC).", "r²SCAN+SOC single point with independent-particle optics (20 atoms, 36 k-points, 288-point k-mesh for the optics, 558 bands): 12 min on 16 vCPUs (AMD EPYC).", "r²SCAN single point with independent-particle optics (20 atoms, 36 k-points, 288-point k-mesh for the optics, 279 bands): 1.8 min on 16 vCPUs (AMD EPYC).", "r²SCAN single point with independent-particle optics (20 atoms, 36 k-points, 279 bands, k·p interpolation between the k-points): 3.6 min on 4 vCPUs (AMD EPYC).", "Together these used 4.9 vCPU-hours."]}}